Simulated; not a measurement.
{"formula": "Ba2YCu4O8", "space_group": "Cmmm", "property": "relaxed structure and ground state", "method": {"name": "r²SCAN+D4", "program": "dft", "in_general": "The crystal is relaxed with density functional theory in a plane-wave PAW code, using r²SCAN+D4, with spin. That is r²SCAN, a meta-GGA functional, with the D4 correction for dispersion forces. DFT starts from a learned potential's guess (PET-MAD or PET-OMat) where that lies near the starting structure, and from the starting structure too where the guess goes far. A few collinear magnetic orders are tried wherever a moment survives, and the relaxation keeps the starting symmetry unless such an order lowers it. All this is at 0 K, for perfectly ordered crystals, without zero-point energy, spin–orbit coupling or a Hubbard U. D4 adds an attraction between pairs of atoms, whose strength goes by their elements, their numbers of neighbours and their estimated charges, and a term for triples. For many elements the pairs' strength can change abruptly with the number of neighbours, which put steps of up to 40 meV per atom in the energies of their measured crystals as we scaled the cells. Such steps turned up with Be, Na, Mg, K, Ca, Cr, Mn, Fe, Co, Ni, Rb, Sr, Tc, Ru, Pd, In, Sn, Cs, Ba, Eu, Re, Os, Tl and Pb, though seldom with some of them. Smaller ones, of up to about 7 meV per atom, also turned up with some of the other elements, most often Mo and W.", "caveats": ["The ground state's runs didn't search the filling of the open d or f shell, so a state of lower energy, perhaps with a gap, may have been missed."]}, "notes": ["The dispersion term of r²SCAN+D4 can change abruptly with an atom's number of neighbours. As we scaled measured crystals' cells, this put steps of up to 10 meV per atom in the energies of some with Ba. We didn't check this crystal or its elements' references for such a step. One could make its cell and energy wrong."], "structure": {"cell": {"a": 3.849, "b": 26.991, "c": 3.844}, "sites": [["Ba", "4i", 0, 0.1353, 0], ["Y", "2a", 0, 0, 0], ["Cu", "4j", 0, 0.2872, 0.5], ["Cu", "4j", 0, 0.4388, 0.5], ["O", "4i", 0, 0.4472, 0], ["O", "4j", 0, 0.0526, 0.5], ["O", "4j", 0, 0.218, 0.5], ["O", "4j", 0, 0.3546, 0.5]], "relaxed_in": "r²SCAN+D4", "starting_structure": "a measured one from the Crystallography Open Database", "before_relaxation": {"space_group": "Cmmm", "cell": {"a": 3.871, "b": 27.231, "c": 3.84}, "sites": [["Ba", "4i", 0, 0.135, 0], ["Y", "2a", 0, 0, 0], ["Cu", "4j", 0, 0.287, 0.5], ["Cu", "4j", 0, 0.4386, 0.5], ["O", "4i", 0, 0.4475, 0], ["O", "4j", 0, 0.0521, 0.5], ["O", "4j", 0, 0.2182, 0.5], ["O", "4j", 0, 0.3544, 0.5]]}}, "values": {"volume_Å3_per_atom": 13.31, "density_g_per_cm3": 6.2, "formation_energy_eV_per_atom": -1.923, "band_gap_eV": 0.0, "magnetic_order": "antiferromagnetic", "net_spin_moment_μB_per_formula_unit": 0.0, "largest_atomic_spin_moment_μB": 0.47}, "measured": ["Measured at 295 K: a = 3.871 Å, b = 27.231 Å and c = 3.840 Å (Lightfoot et al., Acta Crystallographica C, 1991; COD 1000031). The relaxed volume is 1.3% smaller. In the measured cell, the relaxed fractional coordinates put every atom within 0.02 Å of its measured place."], "notes_on_the_results": {"notes": ["Relaxed Ba₂YCu₄O₈: space group Cmmm, 15 atoms in the primitive cell, 13.31 Å³ per atom, 6.20 g/cm³", "Neighbours: Ba has 10 O (4 at 2.73, 4 at 2.94 and 2 at 2.95 Å). Y has 8 O (4 at 2.39 and 4 at 2.40 Å) [YO₈ cube]. Cu1 has 4 O (1 at 1.82, 1 at 1.87 and 2 at 1.93 Å) [CuO₄ square, angles 86 to 94°]. Cu2 has 5 O (4 at 1.94 and 1 at 2.27 Å) [CuO₅ square pyramid]. O1 and O2 have 2 Cu at 1.94 Å (166 to 167° apart), 2 Y at 2.39 to 2.40 Å and 2 Ba at 2.94 Å. O3 has 3 Cu (1 at 1.87 and 2 at 1.93 Å) and 2 Ba at 2.95 Å. O4 has 2 Cu at 1.82 and 2.27 Å (180° apart) and 4 Ba at 2.73 Å. The shortest Cu–Cu distance is 2.78 Å, Y–Cu 3.18 Å, Ba–Cu 3.38 Å, Ba–Y 3.65 Å, Ba–Ba 3.84 Å and Y–Y 3.84 Å.", "Formation energy: −1.923 eV per atom, from bcc Ba (space group Im-3m), hcp Y (space group P6_3/mmc, ferromagnetic in r²SCAN+D4, unlike the real metal; the moments lower it by about 40 meV per atom), fcc Cu (space group Fm-3m) and O₂ molecules.", "Magnetism: antiferromagnetic, with no net moment. Spins are parallel out to 3.30 Å, and opposed in all of the Cu2–Cu2 pairs at 3.85 Å and in all at 5.07 Å. The spins form alternating (111) layers, 2.7 Å apart. The pairs that O bridges at over 140° are Cu–O–Cu at 3.85 Å (166 to 167°), all opposed. The moments within atomic spheres, whose radii are about 0.4 of each atom's shortest bond and so grow with it, are Cu2 ±0.47 μB.", "This is the lowest state found from eight collinear starts. On the structure relaxed from parallel spins, rougher runs with fewer k-points give the states these energies in meV per magnetic atom, by the share of Cu2–Cu2 pairs that are opposed: this order (none at 3.30 Å, all at 3.84 Å and all at 3.85 Å), −37; parallel (0.2 μB on Cu), 0; all at 3.30 Å, none at 3.84 Å and none at 3.85 Å (0.2 μB on Cu), +0.6; no moments, +3.8. With each relaxed and with the full k-points, this state lies 39 meV per magnetic atom below parallel spins. The atoms that count as magnetic here are half of the Cu.", "Band gap (r²SCAN+D4): none, so it is a metal. The density of states at the Fermi level, averaged over about 0.1 eV, is 0.15 per eV per atom."]}, "run_times": {"this_calculation": ["r²SCAN+D4 single point, 9 runs (15 atoms): from 8 s (112 k-points, light settings) to 33 s (160 k-points, spin-polarised, light settings) on 4 vCPUs (AMD EPYC), summing to 3.0 min.", "r²SCAN+D4 single point, 10 runs (spin-polarised): from 15 s (15 atoms, 196 k-points, light settings) to 81 s (30 atoms, 242 k-points) on 16 vCPUs, summing to 6.4 min.", "r²SCAN+D4 relaxation, 3 runs (spin-polarised): from 13 s (15 atoms, 196 k-points, 5 steps) to 2.5 min (30 atoms, 242 k-points, 4 steps) on 16 vCPUs, summing to 3.1 min.", "r²SCAN+D4 single point with band energies (30 atoms, 242 k-points, bands at 164 k-points, spin-polarised): 2.6 min on 16 vCPUs (AMD EPYC).", "Together these used 3.4 vCPU-hours."]}}